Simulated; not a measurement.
{"reaction": "Ru(dmbd)(CO)3 → Ru(dmbd)(CO)2 + CO", "what": "Loss of CO from tricarbonyl(2,3-dimethylbutadiene)ruthenium as a neutral molecule, in the gas", "ligands": {"dmbd": "2,3-dimethylbutadiene", "CO": "carbonyl"}, "about": "Each species is calculated as one uncharged molecule in vacuum, in its lowest form found, whatever its form in a real solid, liquid or vapour. Molecules are chosen to fill series, and some have never been made.", "series": ["Loss of CO from Ru(CO)3Z (Z neutral) as a neutral molecule, in the gas"], "method": {"program": "The DFT code, in Gaussian basis sets, with all electrons and scalar relativity (X2C).", "structures": "Shapes, conformers and spins were searched with the learned potential OrbMol-v2. The lowest few of each spin were then relaxed in PBE0-D3(BJ), which also gave the harmonic vibrations. That used x2c-TZVPPall on C and H, and the energies' basis on other atoms.", "energies": "Single points on those structures, each with a search for lower electronic states, in x2c-TZVPPall (quadruple zeta from K on) with added diffuse functions, and with no counterpoise correction. Open shells are unrestricted, and so is a singlet where that lowers it. Each species has the spin that is lowest in ωB97M-V, which is the main method. ωB97M(2) is a double hybrid. Its second-order term can fail badly for a partly filled d shell, above all in the first row.", "CCSD(T)": "On restricted Hartree–Fock orbitals, in x2c-TZVPPall, plus MP2's change on going to x2c-QZVPPall with added diffuse functions. Hf to Hg instead have cc-pwCVTZ-PP and cc-pwCVQZ-PP, with core potentials. The valence is correlated, with any shells just under it, and the rest is frozen. It isn't extrapolated to a complete basis.", "thermal_terms": "An ideal gas at 1 bar, of rigid rotors with PBE0-D3(BJ)'s unscaled harmonic vibrations. The entropy of modes under about 100 cm⁻¹ is damped by Grimme's formula. Only one conformer counts, so entropies and free energies of floppy molecules are rough. All the methods share these terms, and the spin–orbit shift.", "charges_and_bond_orders": "Intrinsic charges and spin populations come from the DFT code's own form of intrinsic atomic orbitals, and bond orders are Wiberg–Mayer indices in similar orbitals.", "spin_orbit_coupling": "Its shift is that of self-consistent two-component PBE0, in a triple-zeta basis with spin–orbit core potentials on heavy atoms. A light degenerate radical has its first-order lowering instead, and a free F, Cl or Br atom has its hydride's shift plus that lowering (an atom's from the DFT code's built-in PBE atom)."}, "check_against_measurements": "On 25 measured binding enthalpies of neutral ligands (mostly CO on transition metals, and amines and ethers on group 13), ωB97M-V is off by a mean of 13 kJ/mol (12%), and misses the marks that were set beforehand. Its changes between like molecules are 52% off, and 23 of the 27 clear ones have the right sign. The other methods' mean errors are PBE0-D3(BJ) 14% (a miss), r²SCAN-D4 17% (a miss), ωB97M(2) 27% (a miss), CCSD(T) 9.9% on 18. CCSD(T)'s leaves out 2 cases with a free Cu atom or opposed spins, withheld by a rule made after this check showed that such values can be far off.", "check_of_the_search": "Of 139 random reactions that were searched again, with 2.5 times the effort and other random starts, 0 of 263 species and 2 of 32 saddles came out over 4 kJ/mol lower. The largest fall in a barrier was 41 kJ/mol (13%). The reaction enthalpies moved by a mean of 0.1 kJ/mol (0.04%). That leaves out 1 whose repeat hadn't ended.", "products_less_reactants": {"enthalpy_at_298_K_kJ_per_mol": {"ωB97M-V": 163.2, "PBE0-D3(BJ)": 181.5, "r²SCAN-D4": 186.3, "ωB97M(2)": 178.0, "CCSD(T)": 167.0}, "agreement": "The 5 values agree on its sign. They span 23 kJ/mol, or 14% of ωB97M-V's.", "its_parts_kJ_per_mol": {"ωB97M-V electronic energy": 170.7, "spin–orbit shift": -0.2, "PBE0-D3(BJ) zero-point energy": -10.5, "heating to 298 K": 3.2}, "PBE0-D3(BJ)_entropy_at_298_K_J_per_mol_K": 167, "ωB97M-V_Gibbs_energy_at_1_bar_kJ_per_mol": {"298 K": 114, "500 K": 79, "700 K": 45}, "D3(BJ)_dispersion's_part_of_PBE0's_value_kJ_per_mol": 11.7}, "the_broken_bond_in_PBE0-D3(BJ)": {"ligand": "CO", "distances_Å": {"Ru–C": 1.912}, "bond_order": 0.89, "relaxed_force_constant_N_per_m": 270, "ligand's_intrinsic_charge_e": -0.1, "ligand's_Bader_charge_e": -0.18, "electronic_energy_to_part_the_unrelaxed_fragments_kJ_per_mol": 212, "their_relaxation_afterwards_kJ_per_mol": {"the rest": -21, "the ligand": -2}}, "ceilings_on_the_rate": {"method": "A rough ceiling, as no path was searched: the equilibrium constant, times the rate at which the two products would rejoin if every collision of hard spheres 5 Å across did so, and at most kT/h. A barrier to rejoining, a change of spin or the need to line up makes the real rate lower, perhaps by powers of ten. It's the forward rate alone, in the high-pressure limit, so a small molecule at a reactor's pressure can be far slower, and a surface far faster. The rates aren't checked against measurements, and an error of 10 kJ/mol changes one 8-fold at 300 °C. The methods share their entropies, whose error can be tenfold too, and isn't in the spread.", "200 °C": {"log10_of_the_rate_per_s": {"ωB97M-V": 0.7, "PBE0-D3(BJ)": -1.4, "r²SCAN-D4": -1.9, "ωB97M(2)": -1.0, "CCSD(T)": 0.2}, "spread_across_methods_in_powers_of_ten": 2.5, "in_ωB97M-V": {"set_by": "the products' parting", "ΔH_kJ_per_mol": 162, "log10_of_the_prefactor_of_exp(−ΔH/RT)_per_s": 18.6}}, "300 °C": {"log10_of_the_rate_per_s": {"ωB97M-V": 3.8, "PBE0-D3(BJ)": 2.1, "r²SCAN-D4": 1.7, "ωB97M(2)": 2.4, "CCSD(T)": 3.4}, "spread_across_methods_in_powers_of_ten": 2.1, "in_ωB97M-V": {"set_by": "the products' parting", "ΔH_kJ_per_mol": 161, "log10_of_the_prefactor_of_exp(−ΔH/RT)_per_s": 18.5}}, "400 °C": {"log10_of_the_rate_per_s": {"ωB97M-V": 6.0, "PBE0-D3(BJ)": 4.5, "r²SCAN-D4": 4.2, "ωB97M(2)": 4.8, "CCSD(T)": 5.7}, "spread_across_methods_in_powers_of_ten": 1.8, "in_ωB97M-V": {"set_by": "the products' parting", "ΔH_kJ_per_mol": 160, "log10_of_the_prefactor_of_exp(−ΔH/RT)_per_s": 18.4}}}, "species": [{"species": "Ru(dmbd)(CO)3", "name": "tricarbonyl(2,3-dimethylbutadiene)ruthenium", "formula": "C9H10O3Ru", "spin": "singlet", "spins_tried": ["singlet", "triplet"], "starts_relaxed": {"by the learned potential": 30, "by DFT, until clearly higher": 2}, "in_PBE0-D3(BJ)": {"bonds_to_the_centre": [{"ligand": "dmbd", "count": 1, "binds": "by 4 of its 4 possible donor atoms", "distances_Å": {"Ru–C": [2.183, 2.183, 2.199, 2.199]}, "sum_of_those_bonds'_orders": 1.48, "ligand's_intrinsic_charge_e": -0.37}, {"ligand": "CO", "count": 3, "distances_Å": {"Ru–C": 1.912}, "bond_order": 0.89, "relaxed_force_constant_N_per_m": 270, "ligand's_intrinsic_charge_e": -0.1}], "angles_degrees": {"C–Ru–C": [93, 99], "C–Ru–dmbd": [119, 121]}, "centre's_charge_e": {"intrinsic": 0.65, "Bader": 0.78}, "dipole_moment_D": 3.04, "highest_filled_level_eV": -6.58, "orbital_gap_eV": 5.87, "zero_point_energy_kJ_per_mol": 445.9, "entropy_at_298_K_J_per_mol_K": 492, "strongest_harmonic_infrared_bands_[cm⁻¹,km/mol]": [[547, 81], [581, 106], [2086, 859], [2097, 1038], [2158, 647]], "atoms_Å": "Ru 0.000 0.000 0.000; C -1.818 0.121 1.203; C -1.165 1.399 1.233; C -0.740 2.020 2.527; C -0.915 1.999 -0.031; C -0.204 3.308 -0.184; C -1.347 1.252 -1.177; H -1.880 -0.407 2.148; H -2.677 -0.032 0.562; H -0.608 1.255 3.292; H 0.187 2.586 2.444; H -1.519 2.703 2.879; H 0.554 3.472 0.580; H -0.927 4.126 -0.121; H 0.273 3.370 -1.162; H -1.032 1.631 -2.143; H -2.330 0.799 -1.188; C 1.054 -0.697 1.435; O 1.654 -1.104 2.315; C 1.541 0.473 -1.029; O 2.440 0.784 -1.657; C -0.426 -1.650 -0.868; O -0.735 -2.614 -1.388"}}, {"species": "Ru(dmbd)(CO)2", "name": "dicarbonyl(2,3-dimethylbutadiene)ruthenium", "formula": "C8H10O2Ru", "spin": "singlet", "spins_tried": ["singlet", "triplet"], "starts_relaxed": {"by the learned potential": 30, "by DFT, until clearly higher": 2}, "in_PBE0-D3(BJ)": {"bonds_to_the_centre": [{"ligand": "dmbd", "count": 1, "binds": "by 4 of its 4 possible donor atoms", "distances_Å": {"Ru–C": [2.077, 2.171, 2.209, 2.212]}, "sum_of_those_bonds'_orders": 1.76, "ligand's_intrinsic_charge_e": -0.3}, {"ligand": "CO", "count": 1, "distances_Å": {"Ru–C": 1.89}, "bond_order": 1.0, "relaxed_force_constant_N_per_m": 292, "ligand's_intrinsic_charge_e": -0.11}, {"ligand": "CO", "count": 1, "distances_Å": {"Ru–C": 1.875}, "bond_order": 1.06, "relaxed_force_constant_N_per_m": 288, "ligand's_intrinsic_charge_e": -0.12}], "angles_degrees": {"C–Ru–C": [95], "C–Ru–dmbd": [124, 126]}, "centre's_charge_e": {"intrinsic": 0.53, "Bader": 0.69}, "dipole_moment_D": 3.54, "highest_filled_level_eV": -6.42, "orbital_gap_eV": 4.14, "zero_point_energy_kJ_per_mol": 422.0, "entropy_at_298_K_J_per_mol_K": 461, "strongest_harmonic_infrared_bands_[cm⁻¹,km/mol]": [[588, 71], [2054, 1124], [2109, 945], [3045, 45], [3115, 36]], "atoms_Å": "Ru 0.000 0.000 0.000; C 1.079 1.581 -0.807; C 1.293 1.628 0.624; C 0.964 2.852 1.422; C 1.814 0.435 1.188; C 1.887 0.249 2.674; C 2.079 -0.669 0.333; H 1.861 1.207 -1.462; H 0.539 2.417 -1.238; H 1.847 3.493 1.509; H 0.189 3.433 0.923; H 0.622 2.626 2.431; H 1.882 -0.811 2.929; H 2.823 0.672 3.050; H 1.070 0.738 3.205; H 2.549 -0.523 -0.633; H 2.325 -1.611 0.808; C -0.376 -1.183 -1.424; O -0.508 -1.798 -2.380; C -1.612 0.949 -0.137; O -2.571 1.569 -0.226"}}, {"species": "CO", "name": "carbon monoxide", "formula": "CO", "smiles": "[C-]#[O+]", "spin": "singlet"}], "run_times": ["search over shapes, conformers and spins, with the learned potential OrbMol-v2, 3 runs (2 to 23 atoms): 11 to 299 s each on 4 vCPUs (AMD EPYC, Intel Xeon).", "PBE0-D3(BJ) relaxations and vibrations, in the DFT code (23 atoms): 306 s on 16 vCPUs (AMD EPYC).", "single points in four functionals, with PBE0's charges and bond orders, in the DFT code (23 atoms): 162 s on 16 vCPUs (AMD EPYC).", "PBE0-D3(BJ) relaxations and vibrations, in the DFT code (21 atoms): 532 s on 8 vCPUs (AMD EPYC).", "single points in four functionals, with PBE0's charges and bond orders, in the DFT code (21 atoms): 393 s on 8 vCPUs (AMD EPYC).", "PBE0-D3(BJ) relaxations and vibrations, in the DFT code (2 atoms): 6 s on 4 vCPUs (AMD EPYC).", "single points in four functionals, with PBE0's charges and bond orders, in the DFT code (2 atoms): 9 s on 4 vCPUs (AMD EPYC).", "PBE0 single points without and with spin–orbit coupling, in the DFT code, 2 runs (21 to 23 atoms): 20 to 26 s each on 8 vCPUs (AMD EPYC).", "CCSD(T) in a triple-zeta basis, and MP2 in a quadruple-zeta one, in the DFT code, 2 runs (21 to 23 atoms): 30 to 45 s each on one H200.", "PBE0 single points without and with spin–orbit coupling, in the DFT code (2 atoms): 3 s on 4 vCPUs (AMD EPYC).", "CCSD(T) in a triple-zeta basis, and MP2 in a quadruple-zeta one, in the DFT code (2 atoms): 3 s on 4 vCPUs (AMD EPYC).", "PBE0-D3(BJ) single points of the two unrelaxed fragments, in the DFT code (21 atoms): 28 s on 8 vCPUs (AMD EPYC)."]}